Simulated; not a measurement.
{"formula": "Fr2Mg2Po3", "space_group": "C2/m", "property": "spin–orbit splittings at the band edges", "method": {"name": "r²SCAN with spin–orbit coupling", "program": "dft", "known_error": "In our tests on 11 semiconductors with no atom heavier than tellurium, r²SCAN's split-off energies were typically 5% under the measured ones (in Carrier and Wei, arXiv:cond-mat/0403409), while its gaps are usually too narrow, and its spin splittings have had only one test against measurement (Sakano et al., arXiv:1205.3005)."}, "notes": ["The bands, and so the gap, were made self-consistent with spin–orbit coupling, with no atom moved.", "The crystal has an inversion, which with time reversal keeps every level twofold, so no band's spins are split.", "Coordinates of k are in the reciprocal axes of the conventional cell.", "The remaining notes are on the crystal's structure and ground state.", "Nearly all the compounds of Fr and Po from which the hull is built are copies of like elements' compounds, so a missing competing phase is likelier than usual.", "The ground state's two gaps alone don't show whether spin–orbit coupling has inverted the bands.", "Without spin–orbit coupling, the gap in r²SCAN+rVV10 of a compound of Pb, Bi or Po can be far wider than the real one, as it is in PbTe and Bi₂Te₃.", "With spin–orbit coupling a gap in r²SCAN+rVV10 is usually too narrow, unless the bands are inverted, so it needn't be nearer the real one than the gap without."], "caution": "Some of these results are doubtful; see the notes after them.", "values": {"r²SCAN_gap_without_the_coupling_eV": 1.19, "r²SCAN_gap_with_the_coupling_eV": 0.82, "valence_top_at": "near k = (0.9, 0, −0.3)", "conduction_bottom_at": "Γ", "valence_spin_splitting_meV": 0, "valence_spin_splitting_coefficient_α_eV_Å": 0, "conduction_spin_splitting_meV": 0, "conduction_spin_splitting_coefficient_α_eV_Å": 0}, "structure": {"cell": {"a": 15.655, "b": 4.782, "c": 9.775, "beta": 123.33}, "sites": [["Fr", "4i", 0.4317, 0, 0.6489], ["Mg", "4i", 0.1963, 0, 0.0648], ["Po", "2a", 0, 0, 0], ["Po", "4i", 0.1862, 0, 0.7557]], "relaxed_in": "r²SCAN+rVV10", "starting_structure": "a guess, made by putting other elements into another crystal's structure, with its cell estimated from like compounds, by learned potentials and a fit to DFT's volumes"}, "ground_state": {"method": "r²SCAN+rVV10", "program": "dft", "energy_above_hull_meV_per_atom": 45, "magnetic_order": "none"}, "notes_on_the_results": {"notes": ["In so narrow a gap the coupling may have inverted the bands, which this calculation doesn't check.", "Without the coupling, neither edge is a threefold level that lies clear of the other bands, so no split-off energy is given."]}, "run_times": {"this_property": ["r²SCAN single point, 2 runs (7 atoms): 18 s (36 k-points) and 41 s (135 k-points) on 4 vCPUs (Intel Xeon).", "r²SCAN single point with band energies, 3 runs (7 atoms, 36 k-points): from 19 s (bands at 11 k-points) to 59 s (bands at 86 k-points) on 4 vCPUs (Intel Xeon), summing to 1.7 min.", "r²SCAN+SOC single point with band energies (7 atoms, 36 k-points, with a search for the band edges over many further k-points): 5.1 min on 16 vCPUs (Intel Xeon).", "Together these used 92 vCPU-minutes."]}}